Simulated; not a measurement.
{"formula": "Na2SrZn2S4", "space_group": "C2/m", "property": "Bader charges", "method": {"name": "r²SCAN, with Bader's analysis of the density", "program": "our DFT code", "known_error": "In our tests on over 100 crystals, our DFT code's and VASP's mean charges of an element differed by 0.01 e in the median, and by about 0.3 e at most, in perchlorates, where our DFT code's match a calculation with all the electrons."}, "notes": ["Sites are numbered by element in the order of the structure's list, and are given only where an element's atoms differ by 0.05 e or more.", "A Bader charge is not an oxidation state: in a salt it's usually smaller, and in an alloy it also counts how the atoms share the space.", "Our own script averages the atoms' charges, and gives any maximum of the density on a bond between two like atoms of a non-metal or metalloid to those atoms.", "The remaining notes are on the crystal's structure and ground state.", "The gap in r²SCAN is typically 20 to 30% too narrow, by our tests."], "structure": {"cell": {"a": 13.469, "b": 4.006, "c": 10.335, "beta": 130.65}, "sites": [["Na", "4i", 0.1664, 0, 0.7858], ["Sr", "2a", 0, 0, 0], ["Zn", "4i", 0.3507, 0, 0.6431], ["S", "4i", 0.2573, 0, 0.356], ["S", "4i", 0.4296, 0, 0.1345]], "relaxed_in": "r²SCAN", "starting_structure": "a calculated one from the Alexandria database"}, "values": {"mean_charges_e": {"Na": 0.87, "Sr": 1.51, "Zn": 0.91, "S": -1.27}, "charges_of_unlike_sites_e": {"S1": -1.19, "S2": -1.34}, "mean_basin_volumes_Å3": {"Na": 10.2, "Sr": 17.9, "Zn": 13.9, "S": 34.8}}, "ground_state": {"method": "r²SCAN", "program": "our DFT code", "energy_above_hull_meV_per_atom": 45, "magnetic_order": "none"}, "notes_on_the_results": {"notes": ["The basins leave out 3% of the cell, where the density is under 0.001 electrons per bohr³."]}, "run_times": {"this_property": ["Our DFT code, r²SCAN single point with Bader charges (9 atoms, 180 k-points): 27 s on 4 vCPUs (Intel Xeon)."]}}